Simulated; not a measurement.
{"formula": "ZrCu4Ag", "space_group": "F-43m", "property": "electron–phonon coupling and superconductivity", "method": {"name": "Harmonic phonons and their coupling to the electrons by linear response in r²SCAN, without spin–orbit coupling, and then the isotropic Eliashberg equations, with an assumed μ* of 0.13, the conventional value (arXiv:cond-mat/9604124), which we take at the phonons' root mean square energy", "program": "dft", "known_error": "In our tests on 39 superconductors it gave 0.3 to 5.5 times the measured transition temperature, and typically 1.3 times, on 20 its λ was typically 1.5 times the value inferred from experiment, and a few metals that hardly superconduct, or don't, got transitions of up to 12 K."}, "notes": ["The mesh of phonons stands for a supercell 12 Å wide. The electrons' smearing of 0.4 eV, with which the phonons were calculated, can hide a weak charge-density wave. For the sums over the Fermi surface, the phonons and their coupling were interpolated onto a much denser mesh.", "Our own script gets the gap at 0 K, which is Δ and not 2Δ, from the isotropic transition by Mitrović's fit, the coherence length from that gap, and the penetration depth from λ and the plasma energy, as means over directions for a crystal without defects."], "caution": "Some of these results are doubtful; see the notes after them.", "values": {"electron_phonon_coupling_lambda": 0.48, "lambda_by_the_element_that_moves": {"Zr": 0.12, "Cu": 0.27, "Ag": 0.1}, "three_lowest_branches_share_of_lambda_percent": 23, "most_strongly_coupled_share_of_the_zone_that_gives_half_of_lambda_percent": 46, "superconducting_temperature_K": 1.0, "superconducting_temperature_at_other_mu_star_K": {"0.10": 1.8, "0.16": 0.5}, "superconducting_temperature_anisotropic_K": 1.1, "superconducting_temperature_by_mcmillans_formula_K": 1.1, "superconducting_temperature_by_allen_and_dynes_formula_K": 1.2, "superconducting_gap_meV": 0.16, "gap_spread_percent": 39, "london_penetration_depth_nm": 57, "coherence_length_nm": 340, "sommerfeld_coefficient_with_phonon_enhancement_mJ_per_K2_per_mol_of_formula_units": 13, "states_of_both_spins_at_fermi_level_per_eV_per_atom": 0.63, "plasma_energy_eV": 4.2, "root_mean_square_fermi_speed_1e6_m_per_s": 0.38, "coupling_weighted_logarithmic_mean_phonon_energy_meV": 16, "coupling_weighted_root_mean_square_phonon_energy_meV": 18, "lambda_times_mean_square_phonon_energy_meV2": 160, "phonon_energy_below_which_half_of_lambda_lies_meV": 16, "highest_phonon_energy_meV": 40}, "structure": {"cell": {"a": 6.935}, "sites": [["Zr", "4a", 0, 0, 0], ["Cu", "16e", 0.6244, 0.6244, 0.6244], ["Ag", "4c", 0.25, 0.25, 0.25]], "relaxed_in": "r²SCAN", "starting_structure": "a calculated one from the Materials Project"}, "ground_state": {"method": "r²SCAN", "program": "dft", "energy_above_hull_meV_per_atom": 0, "magnetic_order": "none"}, "notes_on_the_results": {"notes": ["The anisotropic transition temperature is from equations that let the gap vary over the Fermi surface, and follow the density of states away from the Fermi level. At a quarter of that temperature, the middle 90% of the states at the Fermi level have gaps of 0.14 to 0.20 meV, a spread of 39% of their mean.", "With an eighth of the points on the mesh for the Fermi surface, λ comes out 7% higher, and the transition 0.4 K higher. That is usually mostly the coarser mesh's own error, and no error bar. The full mesh's density of states is within 3% of the converged one. The phonons' own mesh wasn't refined. At q = (0.5, 0.5, 0.5) in the reciprocal axes of the cell that is given, where a distortion would double the primitive cell, the phonons are merely interpolated, so an instability there could be missed.", "The Fermi level lies on a narrow peak, where the density of states is 31% above its mean over about 0.2 eV either way. The smeared phonons don't feel that peak, and scattering would wash it out, so λ may be too high."]}, "run_times": {"this_property": ["r²SCAN single point, 2 runs (6 atoms): 5 s (5×5×5 k-mesh) and 9 s (1,024 k-points) on 4 vCPUs (AMD EPYC).", "r²SCAN relaxation (6 atoms, 432 k-points, 2 steps): 7 s on 4 vCPUs (AMD EPYC).", "r²SCAN DFPT electron–phonon coupling with its ground state, Boltzmann resistivity and Eliashberg equations (6 atoms, 432 k-points, 16-point q-mesh, 8,192-point fine k- and q-mesh): 38 min on 16 vCPUs (AMD EPYC).", "Together these used 10 vCPU-hours."]}}